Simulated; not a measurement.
{"formula": "Cu3NbTe4", "space_group": "P-43m", "property": "electric field gradients and quadrupole couplings", "method": {"name": "r²SCAN+rVV10", "program": "dft", "known_error": "In our tests on 74 crystals, 83 quadrupole couplings of various elements lay typically 10% from the measured ones, and within 25% four times in five, though small ones can be far off."}, "notes": ["The gradients are for atoms at rest. Vzz is the tensor's principal value of largest size. A coupling is the size of eQVzz/h, for the isotope's tabulated quadrupole moment Q (Stone, IAEA, INDC(NDS)-0833, 2021).", "Spin–orbit coupling is left out, which can move the gradients at and beside Te. In our tests it moved some heavy elements' by next to nothing, and Bi's in Bi₂Se₃ by over half.", "The remaining notes are on the crystal's structure and ground state.", "r²SCAN+rVV10 puts Cu's and Ag's filled d levels too high, so such a compound's gap is typically 0.6 to 1.1 eV too narrow, and can close."], "values": {"sites": {"Cu": {"Vzz_1e21_V_per_m2": -1.96, "asymmetry": 0.0, "Vzz_axis": "along ⟨100⟩", "isotope": "63Cu", "quadrupole_coupling_size_MHz": 10.4, "highest_NQR_line_MHz": 5.22}, "Nb": {"Vzz_1e21_V_per_m2": 0.0}, "Te": {"Vzz_1e21_V_per_m2": -11.7, "asymmetry": 0.0}}}, "structure": {"cell": {"a": 5.905}, "sites": [["Cu", "3c", 0, 0.5, 0.5], ["Nb", "1b", 0.5, 0.5, 0.5], ["Te", "4e", 0.2407, 0.2407, 0.2407]], "relaxed_in": "r²SCAN+rVV10", "starting_structure": "a calculated one from the Materials Project"}, "ground_state": {"method": "r²SCAN+rVV10", "program": "dft", "energy_above_hull_meV_per_atom": 0, "magnetic_order": "none"}, "notes_on_the_results": {"notes": ["By Löwdin's projections, Cu's d orbitals hold 9.77 electrons, and dxy + dx²−y² − (dxz + dyz)/2 − dz² is +0.02, with z along the axis of Vzz. These counts move charge from anions to cations, so they compare only between sites with like neighbours, and to about 0.03 electron. A positive imbalance makes Vzz more positive, but uneven p orbitals, which aren't counted, often outweigh it."]}, "run_times": {"this_property": ["r²SCAN+rVV10 single point with electric field gradients (8 atoms, 256 k-points): 7 s on 4 vCPUs (AMD EPYC).", "r²SCAN+rVV10 single point (8 atoms, 256 k-points): 9 s on 4 vCPUs (AMD EPYC).", "Together these used 64 vCPU-seconds."]}}